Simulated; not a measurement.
{"formula": "Cs(NO3)2", "space_group": "C2/c", "property": "band gap", "method": {"name": "HSE06, without phonons or spin–orbit coupling", "program": "dft", "known_error": "We have no test on such magnets, and in our tests on 44 magnetic insulators of 3d metals HSE06 missed the measured gap by 0.7 eV on average."}, "notes": ["The least direct gap is taken within one spin.", "HSE06's band edges were sought on its k-mesh, at points where the ground state's bands lie at or near their edges, and where its own levels pointed to a narrower gap. So a place that symmetry doesn't fix is usually taken from those bands, and is only rough.", "Coordinates of k are in the reciprocal axes of the conventional cell.", "The remaining notes are on the crystal's structure and ground state.", "r²SCAN can give a metal moments that are too large, or that the real one lacks, and can choose the wrong order."], "caution": "The crystal's structure or ground state is in some doubt; see the notes after the results.", "values": {"band_gap_eV": 0.21, "gap_type": "indirect", "valence_top_at": "near k = (0.5, 0, 0.08)", "conduction_bottom_at": "Γ", "least_direct_gap_eV": 0.24, "least_direct_gap_at": "near k = (0.03, 0.04, −0.38)", "sizes_of_the_largest_moments_within_atomic_spheres_μB": {"O": 0.14}}, "structure": {"cell": {"a": 13.287, "b": 9.554, "c": 6.201, "beta": 129.16}, "sites": [["Cs", "4e", 0, 0.2445, 0.25], ["N", "8f", 0.2772, 0.0935, 0.9343], ["O", "8f", 0.1731, 0.0284, 0.7936], ["O", "8f", 0.2098, 0.2993, 0.1592], ["O", "8f", 0.1306, 0.551, 0.3284]], "relaxed_in": "r²SCAN", "starting_structure": "a calculated one from the Alexandria database"}, "ground_state": {"method": "r²SCAN", "program": "dft", "energy_above_hull_meV_per_atom": 51, "band_gap_eV": 0.0, "magnetic_order": "ferromagnetic", "kind_of_order_is_decided_in_this_method": false}, "notes_on_the_results": {"notes": ["Both edges belong to the minority spin.", "The remaining notes are on the crystal's structure and ground state.", "The crystal's relaxation moved far from the starting structure.", "The magnetic order is undecided, since a rougher run with opposed spins, which are slight within the atomic spheres, ended near or below parallel spins and wasn't followed up.", "The crystal's carriers and moments are those of holes in its anions' p bands. A functional without exact exchange spreads such holes too far, and so can a hybrid on the same symmetric structure. A real crystal would probably trap them, on single anions or in bonds between two, and not be a magnetic metal."]}, "run_times": {"this_property": ["HSE06 single point with band energies, 3 runs (18 atoms, 60 k-points, spin-polarised): from 62 s to 1.7 min (both of those: bands at 9 k-points) on 16 vCPUs, summing to 3.8 min."]}}